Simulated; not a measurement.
{"formula": "BaY2NiO5", "space_group": "Immm", "property": "relaxed structure and formation energy", "method": {"name": "r²SCAN+U (U = 2.4 eV on Ni)", "program": "dft", "known_error": "On oxides and halides with a U in our tests, it missed measured formation enthalpies by 0.03 eV per atom and volumes by 1% on average. Its competing phases and elements may have used any of our builds. Put on one zero, their energies agreed within 0.13 meV per atom in nine of ten, but about one magnetic run in fifty ended in another state."}, "notes": ["A learned potential took the relaxation's first steps, and DFT finished it. No distortion of lower symmetry was looked for, except any that an order of spins or orbitals brings, so the crystal may be unstable against one.", "The hull is built from a list of measured and predicted phases of these elements, in the same method. Most of those were relaxed by a learned potential and then loosely by DFT, which in a few left the potential's cell as it was.", "The energies of the metals with a U, and of O₂, F₂ and Cl₂, each have a shift that is fitted to measured formation enthalpies.", "A label such as O1 counts that element's sites, in the structure's order.", "The formation energy is relative to bcc Ba, hcp Y (ferromagnetic in r²SCAN, unlike the real metal; the moments lower that metal by about 40 meV per Y atom), Ni's fitted energy and O₂'s fitted energy.", "A real form can lie above another if it is made at high pressure or temperature. DFT can also misrank two forms, as r²SCAN puts rutile above anatase, and hcp Co above bcc.", "Its gap is called direct or indirect in the zone of the magnetic cell, which is twice as large as the crystal's primitive cell and folds its bands.", "In our tests on oxides of divalent Mn or Ni, the gap in r²SCAN with a U was mostly too narrow, by up to 1.8 eV.", "r²SCAN+U can choose the wrong magnetic order, or give one to a crystal that really has none."], "values": {"formation_energy_eV_per_atom": -3.128, "energy_above_hull_meV_per_atom": 9, "band_gap_eV": 2.72, "gap_is_direct": false, "least_direct_gap_eV": 2.96, "density_g_per_cm3": 6.11, "volume_Å3_per_atom": 13.7, "magnetic_order": "antiferromagnetic", "kind_of_order_is_decided_in_this_method": true, "net_moment_μB_per_formula_unit": 0.0, "dimensions_of_bonding": 3, "is_polar": false, "nearest_neighbours_Å": {"Ni–O": 1.89, "Y–O": 2.25, "Ba–O": 2.88}, "neighbours": {"Ba": "10 O (2 at 2.88 and 8 at 2.94 Å)", "Y": "7 O (2 at 2.25, 1 at 2.30 and 4 at 2.42 Å)", "Ni": "6 O (2 at 1.89 and 4 at 2.19 Å, the nearest two 180° apart) [NiO₆ octahedron, uneven bonds, angles 79 to 101°]", "O1": "2 Ni at 1.89 Å (180° apart), 2 Y at 2.30 Å and 2 Ba at 2.88 Å", "O2": "1 Ni at 2.19 Å, 3 Y (1 at 2.25 and 2 at 2.42 Å) and 2 Ba at 2.94 Å"}, "shortest_distances_of_other_pairs_Å": {"Y–Ni": 2.98, "Ba–Ni": 3.44, "Y–Y": 3.6, "Ba–Y": 3.69, "Ba–Ba": 3.77, "Ni–Ni": 3.77}, "lowest_mixture_of_other_formulas": [{"formula": "Ba5Y8Ni4O21", "space_group": "I4/m", "share_of_atoms": 0.844, "formation_energy_eV_per_atom": -3.127, "structure_is_by_analogy": true}, {"formula": "Y2O3", "space_group": "Ia-3", "share_of_atoms": 0.111, "formation_energy_eV_per_atom": -3.96, "structure_is_from": "the Materials Project"}, {"formula": "NiO", "space_group": "Fm-3m", "share_of_atoms": 0.044, "formation_energy_eV_per_atom": -1.234, "structure_is_from": "the Materials Project"}], "energy_above_that_mixture_meV_per_atom": 8}, "measured": ["Measured at 294 K: a = 3.761 Å, b = 5.761 Å and c = 11.323 Å (Amador et al., Physical Review B, 1990; COD 1546944). The relaxed volume is 0.5% larger. In the measured cell, the relaxed fractional coordinates put every atom within 0.01 Å of its measured place.", "Measured: band gap 2.3 eV (photoemission and inverse photoemission).", "Measured: volume 13.63 Å³/atom (294 K, diffraction).", "Measured: volume 13.63 Å³/atom (diffraction)."], "structure": {"cell": {"a": 3.772, "b": 5.761, "c": 11.346}, "sites": [["Ba", "2a", 0, 0, 0], ["Y", "4j", 0.5, 0, 0.297], ["Ni", "2c", 0.5, 0.5, 0], ["O", "2d", 0.5, 0, 0.5], ["O", "8l", 0, 0.2404, 0.3508]], "relaxed_in": "r²SCAN+U (U = 2.4 eV on Ni)", "before_relaxation": {"source": "a measured one from the Crystallography Open Database", "space_group": "Immm", "cell": {"a": 3.761, "b": 5.761, "c": 11.323}, "sites": [["Ba", "2a", 0, 0, 0], ["Y", "4j", 0.5, 0, 0.2973], ["Ni", "2c", 0.5, 0.5, 0], ["O", "2d", 0.5, 0, 0.5], ["O", "8l", 0, 0.2408, 0.3513]]}}, "notes_on_the_results": {"notes": ["Through its 10 O, Ba shares faces with 2 Ba, 4 Y and 4 Ni, edges with 4 Y, and corners with 2 Ba and 8 Y. Through its 7 O, Y shares faces with 2 Ba and 2 Ni, edges with 2 Ba and 6 Y, and corners with 4 Ba, 1 Y and 2 Ni. Through its 6 O, Ni shares faces with 4 Ba and 4 Y, and corners with 4 Y and 2 Ni (Ni–O–Ni 180°).", "The crystal lies 9 meV per atom above another structure of this formula, one built by analogy with a form of BaY₂CoO₅, in space group Pnma. That structure has a formation energy of −3.137 eV per atom and 13.7 Å³ per atom, and is listed with 36 atoms in its primitive cell. On its own mesh of k-points, that structure's gap is 2.4 eV in r²SCAN+U (a full calculation may find another magnetic order, and a gap that differs by about 1 eV).", "The relaxed crystal is itself among the listed phases, one from the Materials Project, and the Materials Project or the COD lists a sample in its space group.", "Occupations of the d shells' natural orbitals, out of 1 for each spin, with U = 2.4 eV on Ni: Ni, majority 1.00 × 2, 0.99 × 2, 0.98 and minority 1.00, 0.99 × 2, 0.21, 0.13."]}, "run_times": {"relaxation_and_ground_state": ["r²SCAN+U single point, 10 runs: from 8 s (9 atoms, 64 k-points, light settings) to 25 s (9 atoms, 320 k-points, spin-polarised) on 4 vCPUs (AMD EPYC), summing to 2.5 min.", "r²SCAN+U single point (18 atoms, 200 k-points, spin-polarised): 18 s on 16 vCPUs (AMD EPYC).", "r²SCAN+U relaxation (9 atoms, 64 k-points, spin-polarised, 6 steps): 16 s on 4 vCPUs (AMD EPYC).", "r²SCAN+U single point with band energies, 3 runs (18 atoms, 200 k-points, spin-polarised): from 18 s (bands at 11 k-points) to 23 s (bands at 43 k-points) on 16 vCPUs (AMD EPYC), summing to 61 s.", "Together these used 32 vCPU-minutes."]}}